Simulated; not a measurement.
{"formula": "Sr3In4Bi4", "space_group": "Immm", "property": "relaxed structure and formation energy", "method": {"name": "r²SCAN+rVV10", "program": "our DFT code"}, "notes": ["A learned potential took the relaxation's first steps, and DFT finished it. No distortion of lower symmetry was looked for, except any that an order of spins or orbitals brings, so the crystal may be unstable against one.", "The hull is built from a list of measured and predicted phases of these elements, in the same method. Most of those were relaxed by a learned potential and then loosely by DFT, which in a few left the potential's cell as it was.", "Without spin–orbit coupling, which lowers free atoms of Tl, Pb, Bi and Po, the cohesive energy is too high.", "The states at the Fermi level are averaged over about 0.1 eV.", "A label such as Sr1 counts that element's sites, in the structure's order.", "The formation energy is relative to fcc Sr (ferromagnetic in r²SCAN+rVV10, unlike the real metal; the moments lower that metal by about 8 meV per Sr atom), fcc In and rhombohedral Bi.", "Our list of phases has no other structure of this formula, so none was compared."], "values": {"formation_energy_eV_per_atom": -0.55, "energy_above_hull_meV_per_atom": 67, "cohesive_energy_eV_per_atom": 2.97, "band_gap_eV": 0.0, "states_at_fermi_level_per_eV_per_atom": 0.26, "unenhanced_sommerfeld_coefficient_mJ_per_K2_per_mol_of_atoms": 0.62, "density_g_per_cm3": 7.11, "volume_Å3_per_atom": 33.08, "magnetic_order": "none", "formation_energy_with_spin_orbit_eV_per_atom": -0.536, "band_gap_with_spin_orbit_eV": 0.0, "states_at_fermi_level_with_spin_orbit_per_eV_per_atom": 0.28, "dimensions_of_bonding": 3, "is_polar": false, "nearest_neighbours_Å": {"In–Bi": 3.01, "Sr–Bi": 3.52}, "neighbours": {"Sr1": "6 Bi (2 at 3.52 and 4 at 3.58 Å) [octahedron, angles 80 to 100°]", "Sr2": "6 Bi (2 at 3.54 and 4 at 3.66 Å), 1 Sr at 3.74 Å and 6 In (4 at 3.80 and 2 at 3.88 Å)", "In": "4 Bi (1 at 3.01, 2 at 3.14 and 1 at 3.27 Å), 2 In at 3.29 Å and 3 Sr (2 at 3.80 and 1 at 3.88 Å)", "Bi1": "2 In at 3.01 Å (154° apart) and 6 Sr (2 at 3.58 and 4 at 3.66 Å)", "Bi2": "6 In (4 at 3.14 and 2 at 3.27 Å) and 3 Sr (1 at 3.52 and 2 at 3.54 Å)"}, "lowest_mixture_of_other_formulas": [{"formula": "Sr5In2Bi6", "space_group": "Pbam", "share_of_atoms": 0.443, "formation_energy_eV_per_atom": -0.859, "structure_is_from": "the Materials Project"}, {"formula": "SrIn2Bi2", "space_group": "P6_3/mmc", "share_of_atoms": 0.398, "formation_energy_eV_per_atom": -0.474, "structure_is_by_analogy": true}, {"formula": "SrIn6", "space_group": "P4/nbm", "share_of_atoms": 0.159, "formation_energy_eV_per_atom": -0.295, "structure_is_from": "Alexandria"}], "energy_above_that_mixture_meV_per_atom": 67}, "structure": {"cell": {"a": 4.6, "b": 9.783, "c": 16.175}, "sites": [["Sr", "2a", 0, 0, 0], ["Sr", "4j", 0.5, 0, 0.3845], ["In", "8l", 0, 0.2895, 0.3186], ["Bi", "4h", 0, 0.219, 0.5], ["Bi", "4i", 0, 0, 0.2178]], "relaxed_in": "r²SCAN+rVV10", "before_relaxation": {"source": "a calculated one from the Alexandria database", "space_group": "Immm", "cell": {"a": 4.66, "b": 9.916, "c": 16.432}, "sites": [["Sr", "2a", 0, 0, 0], ["Sr", "4j", 0.5, 0, 0.3842], ["In", "8l", 0, 0.2911, 0.3196], ["Bi", "4h", 0, 0.217, 0.5], ["Bi", "4i", 0, 0, 0.2183]]}}, "notes_on_the_results": {"notes": ["The values with spin–orbit coupling rest on a further run, with no atom moved. All the others leave it out. In our tests on six compounds, our DFT code and VASP differed by 0.01 eV per atom on average in the coupling's effect on the formation energy. The coupling's change in the states at the Fermi level is only rough, above all near a band's edge, since its tetrahedra aren't corrected for the bands' curvature.", "No moments survive from a start with parallel spins.", "Its electrons could fill whole bands, but these overlap the next by at least 1.17 eV."], "on_the_method": {"known_error": "On compounds with a large volume per atom in our tests, it missed measured formation enthalpies by 0.06 eV per atom and volumes by 1.7% on average. Its competing phases and elements may have used any of our builds. Put on one zero, their energies agreed within 0.13 meV per atom in nine of ten, but about one magnetic run in fifty ended in another state."}}, "run_times": {"relaxation_and_ground_state": ["The learned potential PET-MAD, first guess at the structure, which DFT may not use (11 atoms): 14 s on 4 vCPUs (Intel Xeon).", "Our DFT code, r²SCAN+rVV10 single point, 2 runs (11 atoms): 16 s (128 k-points, light settings) and 20 s (45 k-points, spin-polarised) on 4 vCPUs (AMD EPYC).", "Our DFT code, r²SCAN+rVV10 single point, 2 runs (11 atoms): 9 s (128 k-points, spin-polarised, light settings) and 10 s (225 k-points) on 16 vCPUs (AMD EPYC).", "Our DFT code, r²SCAN+rVV10 relaxation, 2 runs (11 atoms): 10 s (225 k-points, 4 steps) and 15 s (120 k-points, 6 steps) on 16 vCPUs (AMD EPYC).", "Our DFT code, r²SCAN+rVV10 single point with band energies (11 atoms, 135 k-points, bands at 148 k-points): 20 s on 16 vCPUs (AMD EPYC).", "Our DFT code, r²SCAN+rVV10 single point with density of states (11 atoms, 60 k-points, 480-point k-mesh for the density of states): 12 s on 16 vCPUs (AMD EPYC).", "Our DFT code, r²SCAN+rVV10+SOC single point with density of states (11 atoms, 60 k-points, 480-point k-mesh for the density of states): 34 s on 16 vCPUs (AMD EPYC).", "Together these used 33 vCPU-minutes."]}}